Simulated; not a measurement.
{"material": "Al0.75Sc0.25N with La on 8.33% of the cation sites, as a (0001) film at -2% biaxial strain", "series": ["Wurtzites with 4 La on cation sites, in a cell of 48 formula units, as a film at -2% strain: the host changes", "Al0.75Sc0.25N with 4 X on cation sites, in a cell of 48 formula units, as a film at -2% strain: the element X changes", "Al0.75Sc0.25N with 4 La on cation sites, in a cell of 48 formula units, as a film: the strain changes", "Al0.75Sc0.25N with n La on cation sites, in a cell of 48 formula units, as a film at -2% strain: the number n changes"], "method": "Plane-wave PAW DFT in our DFT code, with static nuclei, in a neutral periodic cell of 48 formula units, Al32Sc12La4N48. Structures were searched with the learned potential PET-MAD, which also proposed the steps, and relaxed on r²SCAN+rVV10's forces at the k-point (¼, ¼, ¼). Values in r²SCAN, PBEsol and LDA are each relaxed again in that functional, on its own lattice, and HSE06's are single points on the r²SCAN+rVV10 structures. Energies, gaps and charges are taken on four k-points that include Γ, after a search for lower electronic states, which also tries spin in the main method, and in the others if the gap is narrow. A gap is between the last filled and the first empty level there, a defect's included. The smooth cutoff is centred at 570 eV, or 510 eV in HSE06. The film is a bulk cell with no surfaces, whose plane is held at this strain from the same composition's stress-free wurtzite phase (positive is tensile). Its height is free. The cations are in one fixed quasi-random arrangement. Coordinations are Hoppe's effective ones, with their weighted bond lengths. The dopants' and vacancies' sites aren't searched again in the reversed state, so it can differ in energy. Uniform reversal is a climbing elastic band on which the columns of atoms along c are held in step. The atoms are otherwise free. A barrier is its top over the starting state. That top wasn't tested for a second unstable direction, so a lower way may lie beside it. The polarisation is half the charge that a reversal moves along c, by Berry phases. Those phases, and the images' and the reversed state's energies, are at (¼, ¼, ¼). The steepest slope is the field along c at which the band's own path would run downhill throughout. Nothing is relaxed in a field, so it only estimates the intrinsic coercive field. Real films switch by nuclei and moving walls, at lower fields. The free path holds no atoms, and its barrier depends on the cell's size. It was searched with PET-MAD, on which its way between the saddles rests. The other methods have only the saddle that is highest in the main one.", "known_errors": ["The checks against measurements give mean differences, for r²SCAN+rVV10 unless another method is named. Our marks were set beforehand. A value's is in brackets, and changes between compositions or stresses have to be within 50% of their size, with 80% going the right way.", "The polarisation, against the remanent one of AlScN, AlBN, AlYN, AlGdN, GaScN and ZnMgO films: 7% off on 15 values (mark 10%); the changes are 37% off; 6 of 6 go the right way. This met our marks.", "The steepest slope of a uniform reversal's energy against its polarisation, in stress-free cells, against alloy films' coercive fields: 4.0 times as large on 9 values (mark 50%). This missed our marks. In clamped AlScN it's 6 times. Films switch by nuclei and moving walls.", "That slope's relative changes, against those of coercive fields: the changes are 39% off; 12 of 14 go the right way. This met our marks.", "Barriers have no measured values. Other dopants weren't checked, nor the effects of vacancies.", "VASP's r²SCAN+rVV10 differs by 1% on 6 barriers (of 228 meV per formula unit on average).", "In undoped crystals, on 24 barriers (of 409 meV per formula unit on average), the differences from the RPA are 3% for r²SCAN+rVV10, 4% for r²SCAN, 8% for PBEsol, 4% for LDA and 2% for HSE06.", "The free path is searched twice, the second time harder, and the lower sound one is kept. ", "Our DFT code warns that the Berry phases' mesh is coarse, but 2×2×4 k-points changed 7 polarisations by 0.2% at most.", "Another quasi-random arrangement of the dopants changed 12 uniform barriers by 4% on average, and 19 meV per formula unit at most."], "doubts": ["Some of these results are doubtful; see the notes after them."], "starting_state": {"r²SCAN+rVV10": {"a_A": 3.226, "c_A": 5.192, "c_over_a": 1.61, "mean_u": 0.3844, "least_and_most_buckling_of_a_column_A": [0.26, 0.74], "volume_per_cation_site_A3": 23.4, "by_element": {"Al": {"coordination": 4.0, "bond_A": 1.898, "bader_charge_e": 2.49}, "La": {"coordination": 4.0, "bond_A": 2.305, "bader_charge_e": 1.78}, "Sc": {"coordination": 3.9, "bond_A": 2.075, "bader_charge_e": 1.87}, "N": {"coordination": 3.6, "bond_A": 1.935, "bader_charge_e": -2.28}}, "mean_stress_in_the_plane_GPa": -6.3}, "gap_eV": {"r²SCAN+rVV10": 3.0, "HSE06": 3.85}}, "uniform_reversal": {"by the layered hexagonal structure": {"motion": "Each buckled layer flattens, and buckles the other way.", "barrier_meV_per_formula_unit": {"r²SCAN+rVV10": 475.7, "r²SCAN": 471.1, "HSE06": 468.1}, "polarisation_uC_per_cm2": {"r²SCAN+rVV10": 121.7, "r²SCAN": 121.5, "PBEsol": 120.6, "LDA": 122.2}, "steepest_slope_as_a_field_there_and_back_MV_per_cm": {"r²SCAN+rVV10": [40.0, 40.4], "r²SCAN": [41.5, 41.3]}, "reversed_state's_energy_meV_per_formula_unit": {"r²SCAN+rVV10": 20.6, "r²SCAN": 19.6, "PBEsol": 18.0, "LDA": 19.9}, "no_field": "In PBEsol and LDA the band takes another way, or is too irregular for one.", "r²SCAN+rVV10": {"anions'_mean_travel_against_the_cations_A": 1.217, "effective_charge_of_an_anion_over_that_travel_e": -2.92, "images": {"charge_switched_uC_per_cm2": [0.0, 2.0, 9.0, 25.1, 50.1, 82.9, 123.5, 158.8, 191.8, 219.9, 236.8, 242.4, 243.4], "energy_meV_per_formula_unit": [0.0, 8.4, 42.0, 125.6, 267.6, 411.6, 475.2, 428.6, 298.9, 144.6, 53.2, 24.7, 20.6], "largest_force_left_eV_per_A": 0.06}}, "top": {"r²SCAN+rVV10": {"a_A": 3.226, "c_A": 5.021, "c_over_a": 1.556, "mean_u": 0.5027, "least_and_most_buckling_of_a_column_A": [-0.04, 0.0], "volume_per_cation_site_A3": 22.62, "by_element": {"Al": {"coordination": 3.4, "bond_A": 1.818, "bader_charge_e": 2.49}, "La": {"coordination": 3.9, "bond_A": 2.254, "bader_charge_e": 1.74}, "Sc": {"coordination": 3.8, "bond_A": 2.023, "bader_charge_e": 1.86}, "N": {"coordination": 3.0, "bond_A": 1.855, "bader_charge_e": -2.27}}, "mean_stress_in_the_plane_GPa": -27.2}, "gap_eV": {"r²SCAN+rVV10": 1.95, "HSE06": 2.73}}}}, "lowest_free_path_found": {"search": "PET-MAD relaxed 10 paths, towards 1 reversed state. The one that was kept, by its r²SCAN+rVV10 top, began as the route by the layered hexagonal structure, taken by single columns. It has 21 high summits in PET-MAD, of which r²SCAN+rVV10 refined 2.", "barrier_meV_per_formula_unit": {"r²SCAN+rVV10": 62.7, "r²SCAN": 59.8, "PBEsol": 57.1, "LDA": 60.7, "HSE06": 58.6}, "r²SCAN+rVV10": {"barrier_eV_per_cell": 3.01, "barrier_over_the_lowest_uniform_one": 0.13, "columns_at_the_top": {"under a fifth of the way": 2, "on their way": 1, "over four fifths of the way": 21}}, "top": {"r²SCAN+rVV10": {"a_A": 3.226, "c_A": 5.264, "c_over_a": 1.632, "mean_u": 0.5989, "least_and_most_buckling_of_a_column_A": [-0.78, 0.71], "volume_per_cation_site_A3": 23.72, "by_element": {"Al": {"coordination": 3.9, "bond_A": 1.899, "bader_charge_e": 2.49}, "La": {"coordination": 4.0, "bond_A": 2.298, "bader_charge_e": 1.77}, "Sc": {"coordination": 4.0, "bond_A": 2.068, "bader_charge_e": 1.86}, "N": {"coordination": 3.6, "bond_A": 1.934, "bader_charge_e": -2.27}}, "mean_stress_in_the_plane_GPa": -6.5}, "gap_eV": {"r²SCAN+rVV10": 2.91, "HSE06": 3.74}}}, "changes": {"from": "Al0.75Sc0.25N with La on 8.33% of the cation sites, as a (0001) film at 0% biaxial strain", "the barrier to uniform reversal by the layered hexagonal structure, in meV per formula unit": {"r²SCAN+rVV10": 132.0, "r²SCAN": 123.8, "HSE06": 130.1, "methods_agree_on_the_sign": "yes among these, but there is no value in PBEsol and LDA"}, "the barrier on the lowest free path found, in meV per formula unit": {"r²SCAN+rVV10": 0.0, "r²SCAN": 1.0, "PBEsol": -4.6, "LDA": -4.6, "HSE06": 0.2, "methods_agree_on_the_sign": "too close to tell"}, "the polarisation that reverses by the layered hexagonal structure, in μC/cm²": {"r²SCAN+rVV10": 11.1, "r²SCAN": 10.7, "PBEsol": 11.6, "LDA": 12.1, "methods_agree_on_the_sign": "yes"}}, "r²SCAN+rVV10_structure_at_the_top_by_the_layered_hexagonal_structure": {"cell_A": [[9.678, 0.0, 0.0], [0.0, 11.175, 0.0], [0.0, 0.0, 10.041]], "fractional_positions": {"Al": "0.0095 0.0090 0.9555; 0.1640 0.2565 0.9823; 0.0116 0.1576 0.2626; 0.1679 0.4032 0.2487; 0.0018 0.9948 0.4789; 0.1707 0.2458 0.4696; 0.0005 0.1450 0.6848; 0.9939 0.4888 0.9757; 0.1705 0.9299 0.2206; 0.9894 0.4981 0.4597; 0.1621 0.7508 0.4699; 0.9884 0.6782 0.6911; 0.1655 0.9138 0.7020; 0.3418 0.1753 0.2279; 0.4946 0.4085 0.2233; 0.5185 0.2482 0.4845; 0.3228 0.5013 0.9671; 0.4878 0.7642 0.9678; 0.4973 0.9273 0.2365; 0.4959 0.7609 0.4658; 0.5058 0.9216 0.7162; 0.8562 0.2320 0.0161; 0.6685 0.1580 0.1857; 0.6664 0.0093 0.4604; 0.8302 0.2403 0.4429; 0.6852 0.1421 0.7796; 0.8421 0.7609 0.9495; 0.8360 0.9340 0.2615; 0.6640 0.4993 0.4674; 0.8337 0.7578 0.4737; 0.6671 0.6846 0.6738; 0.8290 0.9228 0.6841", "La": "0.1330 0.4095 0.7296; 0.9942 0.6701 0.2085; 0.8063 0.3917 0.7137; 0.6681 0.5326 0.9729", "Sc": "0.1554 0.7511 0.9447; 0.3228 0.0114 0.9736; 0.5112 0.2519 0.9689; 0.3342 0.0042 0.4685; 0.3476 0.1643 0.7162; 0.4942 0.4168 0.7187; 0.3355 0.6649 0.2221; 0.3293 0.4942 0.4715; 0.3391 0.6763 0.7041; 0.6807 0.9635 0.9963; 0.8281 0.4037 0.2303; 0.6588 0.6779 0.2555", "N": "0.0076 0.9976 0.2501; 0.1747 0.2415 0.2598; 0.9990 0.1624 0.4616; 0.1487 0.4067 0.4798; 0.9988 0.9869 0.6855; 0.1593 0.2171 0.6930; 0.0186 0.1637 0.9871; 0.1613 0.4217 0.9996; 0.0071 0.4764 0.2681; 0.1852 0.7764 0.1896; 0.9998 0.6720 0.4591; 0.1601 0.9090 0.4897; 0.9646 0.5251 0.6701; 0.1502 0.7511 0.7291; 0.9697 0.6448 0.9436; 0.1591 0.9232 0.9342; 0.3315 0.0140 0.2319; 0.5090 0.2474 0.2048; 0.3486 0.1837 0.4870; 0.5149 0.4076 0.4911; 0.3371 0.9858 0.7140; 0.5398 0.2401 0.7514; 0.3242 0.1880 0.9610; 0.4774 0.4230 0.9562; 0.3316 0.4805 0.2499; 0.4903 0.7681 0.2560; 0.3284 0.6794 0.4693; 0.5133 0.9235 0.4490; 0.3235 0.5041 0.6944; 0.5118 0.7692 0.6780; 0.3455 0.6613 0.9645; 0.4823 0.9162 0.0050; 0.6680 0.9998 0.2178; 0.8402 0.2230 0.2240; 0.6727 0.1655 0.4757; 0.8207 0.4062 0.4548; 0.6696 0.9870 0.7412; 0.8456 0.2033 0.7381; 0.6933 0.1517 0.9905; 0.8508 0.3931 0.9964; 0.6477 0.4989 0.2206; 0.8180 0.7784 0.2522; 0.6647 0.6659 0.4685; 0.8279 0.9275 0.4680; 0.6405 0.5354 0.7212; 0.8310 0.7624 0.6713; 0.6654 0.7350 0.9603; 0.8755 0.9095 0.9803"}}, "notes_on_the_results": {"doubts": ["In PBEsol the band by the layered hexagonal structure settled on another way than in r²SCAN+rVV10, so its top (420.0 meV per formula unit) isn't counted as this route's barrier.", "In LDA the band by the layered hexagonal structure settled on another way than in r²SCAN+rVV10, so its top (426.4 meV per formula unit) isn't counted as this route's barrier."]}, "run_times": ["one route's r²SCAN+rVV10 relaxations and elastic bands in our DFT code, with starts and steps from PET-MAD (96 atoms): 1,493 s on 8 vCPUs (Intel Xeon).", "a search for paths with PET-MAD, and its r²SCAN+rVV10 saddles in our DFT code, 2 runs (96 atoms): 3,666 to 4,618 s each on 16 vCPUs (Intel Xeon).", "r²SCAN+rVV10 single points in our DFT code, with a search for lower electronic states and Bader charges (96 atoms): 566 s on 8 vCPUs (AMD EPYC).", "the phases, bands and saddle relaxed again in r²SCAN, in our DFT code, with steps from PET-MAD (96 atoms): 1,856 s on 8 vCPUs (Intel Xeon).", "r²SCAN single points in our DFT code, with a search for lower electronic states (96 atoms): 283 s on 8 vCPUs (Intel Xeon).", "the phases, bands and saddle relaxed again in PBEsol, in our DFT code, with steps from PET-MAD (96 atoms): 2,623 s on 8 vCPUs (Intel Xeon).", "PBEsol single points in our DFT code, with a search for lower electronic states (96 atoms): 62 s on 8 vCPUs (AMD EPYC).", "the phases, bands and saddle relaxed again in LDA, in our DFT code, with steps from PET-MAD (96 atoms): 2,212 s on 8 vCPUs (Intel Xeon).", "LDA single points in our DFT code, with a search for lower electronic states (96 atoms): 60 s on 8 vCPUs (Intel Xeon).", "HSE06 single points in our DFT code, with a search for lower electronic states (96 atoms): 967 s on 16 vCPUs (Intel Xeon).", "r²SCAN+rVV10 single points in our DFT code, with a search for lower electronic states and Berry phases (96 atoms): 430 s on 8 vCPUs (AMD EPYC).", "r²SCAN single points in our DFT code, with a search for lower electronic states and Berry phases (96 atoms): 812 s on 8 vCPUs (Intel Xeon).", "PBEsol single points in our DFT code, with a search for lower electronic states and Berry phases (96 atoms): 166 s on 8 vCPUs (AMD EPYC).", "LDA single points in our DFT code, with a search for lower electronic states and Berry phases (96 atoms): 316 s on 8 vCPUs (Intel Xeon)."]}